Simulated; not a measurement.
{"formula": "Ca3Zn3Al", "space_group": "Cmcm", "property": "surface energy and work function", "of": {"face": "(1 0 0)", "termination": "Ca3Zn3Al, with Ca3Zn3Al at 2.20 Å beneath it as cut"}, "method": {"name": "r²SCAN on a slab", "program": "dft", "known_error": "In our r²SCAN tests, work functions were 0.2 eV too low on average and up to 0.7 (37 faces of 16 crystals), and five elements' mean surface energies within 21% of measurement; compounds' are untested."}, "notes": ["The surface stress is rough: in our test on one face of a metal, it went from 0.8 to 1.9 N/m with the mesh and the thickness.", "The cut breaks 18.5 Ca–Zn (3.08 to 3.25 Å), 7.9 Ca–Ca (3.70 to 3.76 Å), 5.3 Ca–Al (3.59 Å) and 5.3 Zn–Al (2.62 Å) bonds per nm², for the two new faces together.", "The slab is bare and stoichiometric. A learned potential (PET-OMat) chose its cut and starting positions, from which r²SCAN relaxed it. A reconstruction may have been missed, and no other thickness was tried."], "caution": "The crystal's structure or ground state is in some doubt; see the notes after the results.", "structure": {"cell": {"a": 4.396, "b": 10.877, "c": 13.914}, "sites": [["Ca", "4c", 0, 0.0128, 0.25], ["Ca", "8f", 0, 0.2766, 0.6048], ["Zn", "4c", 0, 0.314, 0.25], ["Zn", "8f", 0, 0.4359, 0.089], ["Al", "4a", 0, 0, 0]], "relaxed_in": "r²SCAN", "starting_structure": "a guess, made by putting other elements into another crystal's structure, and relaxing or resizing it with learned potentials", "slab": {"atoms": 70, "thickness_A": 11.0, "surface_cell": {"a": 10.88, "b": 13.91, "gamma": 90.0}}}, "values": {"surface_energy_J_per_m2": 0.91, "work_function_eV": 3.37, "tensile_surface_stress_averaged_over_directions_N_per_m": 1.2, "outer_atoms_move_out_from_slab_middle_A": {"Ca": 0.15, "Zn": -0.01, "Al": 0.03}}, "ground_state": {"method": "r²SCAN", "program": "dft", "energy_above_hull_meV_per_atom": 2, "magnetic_order": "none"}, "notes_on_the_results": {"notes": ["The remaining notes are on the crystal's structure and ground state.", "Learned potentials relaxed some other structures of this formula and put them higher, and DFT didn't calculate them, so one may still be lower."]}, "run_times": {"this_property": ["The learned potential PET-OMat, first guess at the structure, which DFT may not use (14 atoms): 11 s on 4 vCPUs (AMD EPYC).", "The learned potential PET-OMat, screening and relaxations of candidate slabs, 3 runs (at most 112 atoms): from 30 s (1 face) to 4.4 min (14 faces) on 16 vCPUs (Intel Xeon), summing to 5.4 min.", "r²SCAN relaxation in a fixed cell, 3 runs (cell with vacuum): from 20 s (14 atoms, 81 k-points, 4 steps) to 91 s (70 atoms, 12 k-points, 6 steps) on 16 vCPUs (AMD EPYC), summing to 2.5 min.", "r²SCAN single point, 6 runs: from 21 s (14 atoms, 845 k-points) to 46 s (70 atoms, 20 k-points, cell with vacuum) on 16 vCPUs, summing to 3.2 min.", "Together these used 3.0 vCPU-hours.", "These runs were for 3 cuts of its faces together."]}}